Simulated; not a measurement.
{"material": "amorphous La₅₆Nb₄₄ oxide", "family": "optical oxide films and glasses", "design": {"base": "Nb", "second": "La", "second_percent": 56, "third": null, "third_percent": 0, "fourth": null, "fourth_percent": 0}, "nominal_atomic_percent": {"La": 19.05, "Nb": 14.97, "O": 65.99}, "method": "The learned potential PET-MAD-S 1.6 cooled 6 melts of about 100 atoms (starting temperature 3400 to 4300 K) at 75 to 95 K/ps, with its pressure corrected to DFT's, to 45% of their starting temperature, and then to 300 K in a few ps. r²SCAN+rVV10 then relaxed each glass's atoms and volume at 0 K. Springs kept the hot anions from pairing. So fast a quench leaves more disorder than a real glass has, and the composition may really crystallise or unmix. VASP then calculated the cells in r²SCAN+rVV10 at one k-point, without spin. A cell counts as relaxed if no force is over 0.15 eV/Å. A learned potential proposes how the ions follow a strain or a field, and directions in which it slides are pinned. That can leave one cell's modulus a fifth too high. The moduli are Voigt's averages, an upper bound. Neighbours are counted within 1.32 times the cation's usual distance to its three nearest anions, and their means are over the cations. The mean bond length averages each kind of bond's median. The formation energy is from the elements' crystals and molecules, whose runs had their own cutoff and k-meshes, with no correction. The electrons' responses are plain r²SCAN's. The spectrum is of independent electrons on a finer mesh, with the empty bands raised by HSE06's shift. Tauc's line is fitted where α is 30,000 to 200,000 per cm, and no gap is given where it ends well below the cells' lowest transitions. The index is at 633 nm, from ε∞ in a finite field, with that spectrum's dispersion.", "check_against_measurements": {"summary": "Against measurements on dense films and bulk glasses of oxides and oxynitrides, this method's mean error, and its root-mean-square error in a change, were: density 1% low and 5% (45 cases); Young's modulus 18% low and 21% (29 cases); index 1% high and 3% (34 cases); dielectric constant κ 3% low and 37% (76 cases); Tauc gap 13% low and 23% (31 cases, and 1 with no value). Over amorphous materials of all sorts, they were 1% high and 2% for 50 bond lengths, and 1% high and 13% for 53 coordination numbers. No formation energy or thermal conductivity was compared.", "properties": {"density": {"bar": "met", "least_change_taken_as_resolved": "12%"}, "Young's modulus": {"bar": "missed, with an error in a change of 21% (23% among films), against a bar of 11% and 64% for predicting no change", "least_change_taken_as_resolved": "26%"}, "refractive index": {"bar": "missed, with an error in a change of 4.1% among films, against a bar of 3.5% and 19% for predicting no change", "least_change_taken_as_resolved": "7%"}, "dielectric constant κ": {"bar": "missed, with an error in a change of 37% (45% among films), against a bar of 15% and 90% for predicting no change", "least_change_taken_as_resolved": "57%"}, "Tauc gap": {"bar": "missed, with an error in a change of 23%, against a bar of 9% and 39% for predicting no change", "least_change_taken_as_resolved": "26%"}, "mean bond length": {"bar": "missed, with an error in a change of 2.7% among films, against a bar of 2% and 22% for predicting no change", "least_change_taken_as_resolved": "4%"}, "mean coordination number": {"bar": "missed, with an error in a change of 13% (15% among films), against a bar of 10% and 69% for predicting no change", "least_change_taken_as_resolved": "17%"}}}, "known_limit": "In the comparison with measurements, five of nine films with much La or Zr had a calculated κ of 1.6 to 1.8 times the measured one, though two of LaLuO₃ had a third too little. So a rise in κ that comes from adding either may not be real.", "density_g_per_cm3": {"mean": 5.653, "standard_error": 0.068, "cells": 6}, "youngs_modulus_gpa": {"mean": 78.933, "standard_error": 4.343, "cells": 5}, "refractive_index": {"mean": 2.097, "standard_error": 0.019, "cells": 4}, "static_dielectric_constant": {"mean": 21.955, "standard_error": 0.818, "cells": 4}, "tauc_gap_ev": {"mean": 4.667, "standard_error": 0.048, "cells": 4}, "mean_coordination": {"mean": 6.667, "standard_error": 0.078, "cells": 6}, "mean_bond_length_angstrom": {"mean": 2.306, "standard_error": 0.007, "cells": 6}, "formation_energy_ev_per_atom": {"mean": -3.408, "standard_error": 0.005, "cells": 6}, "reuss_lower_bound_on_youngs_modulus_gpa": 69.24, "neighbours": {"La": {"O": {"number": 7.579, "median_distance_angstrom": 2.512}}, "Nb": {"O": {"number": 5.511, "median_distance_angstrom": 1.948}}, "O": {"La": {"number": 2.182, "median_distance_angstrom": 2.512}, "Nb": {"number": 1.253, "median_distance_angstrom": 1.948}}}, "spectrum": {"note": "Near and below the gap it includes the defect states that so fast a quench leaves.", "photon_energy_ev": [3.7, 4.2, 4.7, 5.2, 5.7, 6.2, 6.7, 7.2, 7.7], "epsilon_2": [0.0, 0.005, 0.063, 0.594, 2.058, 3.761, 4.667, 5.16, 4.828]}, "notes_on_the_results": {"remarks": ["Cell 6 gave no elastic constants. They came out unstable, which this method's noise can cause.", "HSE06's highest filled and lowest empty levels at Γ, which may be a defect's, lie 4.67, 4.15, 4.47, 4.61 eV apart in the cells. It puts the six levels on each side of the gap 1.08 eV further apart, on average, than r²SCAN does.", "Tauc's line is fitted to the cells' mean r²SCAN spectrum of independent electrons, raised by that much, where α is 30,000 to 200,000 cm⁻¹. α first reaches 10,000 cm⁻¹ at 4.80 eV and 100,000 cm⁻¹ at 5.40 eV.", "The cells' own indices are 2.042, 2.099, 2.127, 2.119, and those cells' mean density is 5.619 g/cm³."]}, "run_times": ["melt and quench on the learned potential PET-MAD-S 1.6 (with VASP's single points, to correct its pressure), 6 runs (100 atoms): 8,015 to 11,050 s each on 4 vCPUs (AMD EPYC, Intel Xeon).", "r²SCAN+rVV10 relaxation in VASP, 6 runs (100 atoms): 587 to 2,331 s each on 16 vCPUs (AMD EPYC, Intel Xeon).", "r²SCAN response to a field in VASP, 4 runs (100 atoms): 2,118 to 5,561 s each on 16 vCPUs (AMD EPYC, Intel Xeon).", "r²SCAN+rVV10 force constants in VASP, 4 runs (100 atoms): 965 to 1,272 s each on 16 vCPUs (AMD EPYC, Intel Xeon).", "r²SCAN+rVV10 elastic constants in VASP, 5 runs (100 atoms): 1,329 to 2,719 s each on 16 vCPUs (AMD EPYC, Intel Xeon).", "HSE06 levels in VASP, 4 runs (100 atoms): 413 to 543 s each on 16 vCPUs (AMD EPYC, Intel Xeon).", "r²SCAN optical spectrum in VASP, 4 runs (100 atoms): 1,124 to 1,812 s each on 16 vCPUs (AMD EPYC, Intel Xeon).", "r²SCAN response to a field in VASP (again, by damped steps, as the Born charges had missed their sum rule), 2 runs (100 atoms): 4,326 to 6,353 s each on 16 vCPUs (AMD EPYC, Intel Xeon).", "r²SCAN+rVV10 elastic constants in VASP, with no result: 1,533 s on 16 vCPUs (Intel Xeon)."]}